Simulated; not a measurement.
{"formula": "RbIn2PuBr6", "space_group": "P1", "property": "magnetic ground state among collinear orders", "method": {"name": "r²SCAN+rVV10", "program": "dft", "known_error": "On compounds of Ce, Yb and the actinides in our tests, it told rightly whether a magnet has a net moment or is an antiferromagnet in 29 of 41, and gave moments to 30 of 43 that have no magnetic order."}, "notes": ["The moments are spins alone, and a site's is that within a sphere whose radius is about 0.4 of its atom's shortest bond.", "The values with spin–orbit coupling rest on a further run, with no atom moved and the spins started along c. All the others leave it out. A small change in an actinide's spin doesn't show that the coupling matters little.", "A partly filled 5f shell has several states in r²SCAN, and a calculation can end in one that is up to 0.1 eV per atom above the lowest, with another gap and another ranking of the magnetic orders. An order of the 5f electrons can distort a crystal far more here than it really does: in our tests it strained a cubic one by 3.5%.", "The moments on plutonium are the spins alone, without the orbital moment, which opposes the spin and is usually as large or larger. The real moments on plutonium, and their order, may be quite different, or they may vanish. With five 5f electrons plutonium's real moment is about 1 μB at most, and with six it is zero, so a larger spin here doesn't mean a larger real moment.", "r²SCAN puts the filled 5f levels of plutonium too high and the empty ones too low, so the real gap may be much wider than r²SCAN's, as it was by 1.5 to 2 eV in our tests of three dioxides.", "With spin–orbit coupling a gap in r²SCAN+rVV10 is usually too narrow, so it needn't be nearer the real one than the gap without."], "caution": "Some of these results are doubtful; see the notes after them.", "values": {"magnetic_order": "antiferromagnetic", "kind_of_order_is_decided_in_this_method": true, "net_moment_μB_per_formula_unit": 0.0, "site_moments_μB": {"Pu": [4.8, -4.8]}, "with_spin_orbit": {"sizes_of_spin_moments_μB": {"Pu": 4.63}}, "without_it_on_the_same_k_points": {"sizes_of_spin_moments_μB": {"Pu": 4.8}}, "list_of_orders_from_another_structure_or_filling": [{"order": "the ground state's order (spins opposed in 1/3 of the Pu–Pu pairs at 7.99 Å)", "energy_meV_per_magnetic_atom": -22}, {"order": "spins opposed in 2/3 of the Pu–Pu pairs at 7.99 Å", "energy_meV_per_magnetic_atom": -21}, {"order": "parallel spins", "energy_meV_per_magnetic_atom": 0}, {"order": "spins opposed in all of the Pu–Pu pairs at 7.99 Å", "energy_meV_per_magnetic_atom": 0.0}]}, "structure": {"cell": {"a": 7.784, "b": 7.818, "c": 8.034, "alpha": 64.08, "beta": 63.92, "gamma": 63.35}, "sites": [["Rb", "1a", 0, 0, 0], ["In", "1a", 0.2318, 0.2369, 0.2209], ["In", "1a", 0.7526, 0.7615, 0.7416], ["Pu", "1a", 0.5269, 0.5372, 0.5215], ["Br", "1a", 0.1855, 0.3987, 0.7763], ["Br", "1a", 0.3612, 0.9134, 0.6038], ["Br", "1a", 0.4011, 0.781, 0.1817], ["Br", "1a", 0.6157, 0.3859, 0.8842], ["Br", "1a", 0.7746, 0.1974, 0.3807], ["Br", "1a", 0.9056, 0.6168, 0.3796]], "relaxed_in": "r²SCAN+rVV10", "starting_structure": "a calculated one from the Alexandria database"}, "ground_state": {"method": "r²SCAN+rVV10", "program": "dft", "energy_above_hull_meV_per_atom": 68}, "notes_on_the_results": {"notes": ["By their coarse meshes of k-points, the list's energies can be several meV off.", "The crystal's relaxation began in space group R3 with 10 atoms in the primitive cell, and didn't keep that symmetry.", "Spins are opposed in all of the Pu–Pu pairs at 7.78 Å and in none at 7.82 Å. The spins form alternating (100) layers, 6.6 Å apart. With its spins parallel, the net moment is 5.00 μB per formula unit, which counts the spin outside the spheres too.", "This is the lowest state found from eight collinear starts. The list's distances and energies, per Pu, are from rougher runs with fewer k-points, on the structure to which parallel spins first relaxed. With the two compared states relaxed and with the full k-points, this state lies 1.4 meV per Pu below parallel spins.", "Parallel spins gain 35 meV per Pu by a distortion that changes the crystal's symmetry, to which an opposed order led, and the comparison allows for that. Much of that gain may come from another filling of the f orbitals, and not from the atoms' moves.", "The list is from before parallel spins gained 35 meV per Pu, so its differences hold much of that gain, and aren't couplings of the spins."]}}